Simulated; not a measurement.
{"conductor": "Ir (fcc)", "grain_boundary": "asymmetric 35.4° boundary (1 -4 1)/(-11 -4 5) (Σ27)", "guest": "C", "series": ["One C atom in each repeat of the asymmetric 35.4° boundary (1 -4 1)/(-11 -4 5) (Σ27) of Ir (fcc)"], "method_of_the_energies": "Plane-wave PAW DFT in our DFT code, at 0 K, without vibrations or spin–orbit coupling. The periodic cell has 200 atoms, and two boundaries about 15 Å apart, which an inversion makes alike. r²SCAN relaxed its atoms (to 0.015 eV/Å, on a coarser mesh, and without the program's test for saddles) and its third vector. The energies are single points on a mesh of 22 k-points in the whole zone, in a single layer along the normal, with a Gaussian smearing of 0.15 eV extrapolated to none, and with the search for lower electronic states on. Those in PBEsol and RPBE are on r²SCAN's structures, scaled evenly to each method's own bulk volume. The plane waves fade out smoothly around 570 eV in r²SCAN, 510 eV in PBEsol and 510 eV in RPBE. The segregation energy is the cost of moving the guest to the boundary from the perfect crystal, so a negative one favours the boundary. In the perfect crystal the guest has the lowest of 3 forms that r²SCAN relaxed, in holes that a learned potential proposed or in an atom's place. That cell is fixed, and has 144 sites and 70 k-points. Any of the host's atoms that are gained or lost count at the bulk's energy. The clean boundary has the same cutoffs and k-points.", "method_of_the_resistance": "Landauer transmission at zero bias between two semi-infinite perfect crystals, from plane-wave PAW DFT in our DFT code, in r²SCAN, PBEsol, LAK (the meta-GGA of Lebeda, Aschebrock and Kümmel) and PBEsol+SOC (with spin–orbit coupling), all on one structure. The junction's potential comes from a slab of 298 atoms, with about 15 Å or more of each crystal, k-points that span 38 Å or more, a Gaussian smearing of 0.1 eV and no search for lower electronic states. Each crystal's potential comes from a bulk run of its own. The plane waves fade out smoothly around 570 eV in r²SCAN, 510 eV in PBEsol, 570 eV in LAK and 510 eV in PBEsol+SOC. The conductance per area, G, is averaged over the electrons' energies at 300 K, with the atoms at rest, and is summed over 50 inequivalent k-points in r²SCAN, on a fixed mesh of 12×8. With G₁ and G₂ the perfect crystals' ballistic conductances, the specific resistance is 1/G − (1/G₁ + 1/G₂)/2, a formula that takes the arriving electrons' directions to be randomised. 1 fΩ m² is 10⁻¹⁵ Ω m². The junction is one boundary of the periodic cell, cut midway to the next on each side, and not relaxed again. The program's second, refined self-consistent run was left out.", "structure_found_by": "The clean boundary is the lowest that r²SCAN relaxed after a search on learned potentials. The learned potential PET-MAD relaxed one C atom in each of 173 of the boundary's holes, which gave 148 unlike sites that lie within 4 Å of its plane and beside a disturbed atom. This series takes that potential's three lowest, and others spread evenly over its ranks. This one was number 2 from the lowest, and r²SCAN relaxed it, with no annealing. The guests repeat with the cell.", "tests": "For three lone O and C atoms at such boundaries in Ru and Cu, finer meshes at the boundary changed the segregation energy by at most 0.025 eV (2.5%). A finer sum over k-points, with 15 Å of each crystal in place of 11, changed the added resistance by at most 3% of itself. Thicker grains weren't tested with a guest. Without one, grains about 1.7 times as thick changed the resistance by 7% in MoSi2, by 4% in Cu and by under 2% in seven other conductors. On 15 ordered grain boundaries in 11 conductors, 25 Å of each crystal in the slab changed the resistance by at most 0.5%. As a second code, SIESTA with TBtrans repeated 21 of our smaller general boundaries and faults in PBEsol, on the same structures and by the same formula. Of those, 9 had guests, and all were drawn at random. Our DFT code's whole resistance differed from SIESTA's by a median 0.9%, and by at most 19%.", "lab_check": "We found no usable measurement of what a known amount of an impurity adds to a boundary's resistance. On elemental metals' clean boundaries this method missed its lab check, as in earlier studies, since real polycrystals resisted up to several times as much. These energies haven't been compared with measurements.", "geometry": {"chosen": "At random, from the boundaries with unlike planes on the two sides that fit a small periodic cell, are turned by over 15° and lie over 10° from a symmetric one, leaving out those near Σ3 to Σ11. It stands for a general boundary, but isn't a draw from a real film's.", "lower grain": {"plane": "(1 -4 1)", "along_x": "[1 0 -1]"}, "upper grain": {"plane": "(-11 -4 5)", "along_x": "[1 -4 -1]"}, "disorientation_deg": 35.4, "that_smallest_equivalent_rotation's_axis_from_the_boundary's_normal_deg": 18, "sigma": 27, "largest_strain_of_either_grain_in_the_plane_percent": 0.0, "r²SCAN_lattice_constants_A": [3.845, 3.845, 3.845]}, "guests_per_nm2": 1.06, "segregation_energy_eV": {"r²SCAN": -2.52, "PBEsol": -2.36, "RPBE": -2.21}, "resistance": {"r²SCAN": {"specific_resistance_fOhm_m2": 0.657, "conductance_per_fOhm_m2": 0.871, "perfect_crystal's_ballistic_conductance_per_fOhm_m2": {"lower grain": 2.06, "upper grain": 2.02}, "percent_of_channels_reflected": {"lower grain": 57.6, "upper grain": 56.8}, "percent_that_must_reflect_for_want_of_a_channel_at_the_same_wavevector_of_this_cell": {"lower grain": 5.0, "upper grain": 3.0}, "change_in_the_resistance_on_every_other_k_point_percent": 1.4}, "PBEsol": {"specific_resistance_fOhm_m2": 0.644, "conductance_per_fOhm_m2": 0.8835, "perfect_crystal's_ballistic_conductance_per_fOhm_m2": {"lower grain": 2.07, "upper grain": 2.03}, "percent_of_channels_reflected": {"lower grain": 57.3, "upper grain": 56.6}, "percent_that_must_reflect_for_want_of_a_channel_at_the_same_wavevector_of_this_cell": {"lower grain": 5.0, "upper grain": 3.0}, "change_in_the_resistance_on_every_other_k_point_percent": 1.2}, "LAK": {"specific_resistance_fOhm_m2": 0.686, "conductance_per_fOhm_m2": 0.8439, "perfect_crystal's_ballistic_conductance_per_fOhm_m2": {"lower grain": 2.02, "upper grain": 1.98}, "percent_of_channels_reflected": {"lower grain": 58.2, "upper grain": 57.5}, "percent_that_must_reflect_for_want_of_a_channel_at_the_same_wavevector_of_this_cell": {"lower grain": 5.0, "upper grain": 3.0}, "change_in_the_resistance_on_every_other_k_point_percent": 1.8}, "PBEsol+SOC": {"specific_resistance_fOhm_m2": 0.678, "conductance_per_fOhm_m2": 0.8362, "perfect_crystal's_ballistic_conductance_per_fOhm_m2": {"lower grain": 1.94, "upper grain": 1.93}, "percent_of_channels_reflected": {"lower grain": 56.9, "upper grain": 56.6}, "percent_that_must_reflect_for_want_of_a_channel_at_the_same_wavevector_of_this_cell": {"lower grain": 4.0, "upper grain": 3.0}, "change_in_the_resistance_on_every_other_k_point_percent": 0.0}}, "its_range_across_methods_as_percent_of_their_mean": 6.2, "resistivity_that_one_such_boundary_across_a_line_every_10_nm_would_add_uOhm_cm": {"r²SCAN": 6.57, "PBEsol": 6.44, "LAK": 6.86, "PBEsol+SOC": 6.78}, "the_clean_boundary": {"r²SCAN_energy_J_m2": 1.98, "specific_resistance_fOhm_m2": {"r²SCAN": 0.622, "PBEsol": 0.611, "LAK": 0.649, "PBEsol+SOC": 0.649}}, "added_resistance": {"fOhm_m2": {"r²SCAN": 0.035, "PBEsol": 0.034, "LAK": 0.036, "PBEsol+SOC": 0.029}, "as_percent_of_the_clean": {"r²SCAN": 5.6, "PBEsol": 5.5, "LAK": 5.6, "PBEsol+SOC": 4.5}, "agreement": "Every method has the resistance rise.", "fOhm_m2_on_every_other_k_point": {"r²SCAN": 0.035, "PBEsol": 0.035, "LAK": 0.037, "PBEsol+SOC": 0.029}}, "the_boundary": {"about": "In r²SCAN, against the perfect crystal with as many atoms. An atom is disturbed if its dozen or so nearest neighbours lie, as a root mean square, over 0.27 Å from their places on either side. Those counts, the distances and the holes are of the host's atoms alone. A guest's neighbours reach to 1.25 times its shortest bond to another element, allowing for the atoms' sizes.", "guests": [{"height_over_the_boundary's_plane_A": 0.2, "neighbours_A": [["Ir", 1.95], ["Ir", 1.97], ["Ir", 2.04], ["Ir", 2.04]], "Voronoi_volume_A3": 11.6, "Bader_charge_e": -0.51}], "the_guest_in_the_bulk": {"sort": "an added atom", "neighbours_A": [["Ir", 2.03], ["Ir", 2.03], ["Ir", 2.03], ["Ir", 2.03], ["Ir", 2.03], ["Ir", 2.03]], "Voronoi_volume_A3": 8.4, "Bader_charge_e": -0.67}, "farthest_that_a_host_atom_moved_A": 0.26, "with_the_guests": {"repeat's_area_A2": 94.1, "excess_volume_A3_per_A2": 0.46, "disturbed_atoms_per_nm2": 39.3, "thickness_of_their_layer_A": 6.7, "change_in_pairs_within_3.28_A_per_nm2": {"Ir–Ir": -28.7}, "shortest_distances_A": {"Ir–Ir": {"here": 2.49, "in_the_bulk": 2.72}}, "roomiest_hole's_distance_to_its_atoms_A": {"here": 2.21, "in_the_bulk": 1.92}}, "clean": {"repeat's_area_A2": 94.1, "excess_volume_A3_per_A2": 0.39, "disturbed_atoms_per_nm2": 39.3, "thickness_of_their_layer_A": 6.6, "change_in_pairs_within_3.28_A_per_nm2": {"Ir–Ir": -24.4}, "shortest_distances_A": {"Ir–Ir": {"here": 2.48, "in_the_bulk": 2.72}}, "roomiest_hole's_distance_to_its_atoms_A": {"here": 2.18, "in_the_bulk": 1.92}}}, "structure": {"repeat_in_the_plane_A": [[8.1564, 0.0, 0.0], [2.7188, 11.5349, 0.0]], "lower_crystal": {"fills_the_heights_below_A": 0.0, "vectors_A": [[-2.7188, 0.0, 0.0], [0.0, -11.5349, 0.0], [1.3594, -4.4858, 0.4531]], "atoms_A": [["Ir", 0.68, 2.243, -0.227]]}, "atoms_between_A": [["Ir", 10.22, 9.294, 0.254], ["Ir", 7.482, 9.307, 0.261], ["Ir", 4.759, 9.303, 0.272], ["Ir", 6.121, 4.788, 0.625], ["Ir", 3.4, 4.801, 0.661], ["Ir", 8.827, 4.813, 0.672], ["Ir", 2.019, 0.311, 1.11], ["Ir", 4.754, 0.329, 1.131], ["Ir", 7.478, 0.321, 1.148], ["Ir", 8.838, 7.385, 1.589], ["Ir", 6.111, 7.365, 1.626], ["Ir", 3.407, 7.391, 1.636], ["Ir", 7.458, 2.866, 1.983], ["Ir", 4.771, 2.868, 1.99], ["Ir", 2.032, 2.869, 2.008], ["Ir", 8.875, 9.911, 2.5], ["Ir", 6.097, 9.927, 2.526], ["Ir", 3.431, 9.949, 2.569], ["Ir", 4.774, 5.438, 2.904], ["Ir", 7.468, 5.451, 2.907], ["Ir", 2.029, 5.433, 2.917], ["Ir", 3.347, 0.951, 3.386], ["Ir", 6.128, 0.955, 3.398], ["Ir", 0.669, 0.974, 3.432], ["Ir", 7.491, 8.023, 3.852], ["Ir", 2.038, 7.993, 3.912], ["Ir", 4.754, 8.045, 3.966], ["Ir", 3.434, 3.51, 4.196], ["Ir", 8.759, 3.508, 4.209], ["Ir", 6.126, 3.526, 4.293], ["Ir", 7.481, 10.587, 4.634], ["Ir", 10.232, 10.599, 4.765], ["Ir", 4.705, 10.762, 4.965], ["Ir", 3.419, 6.08, 5.077], ["Ir", 8.852, 6.049, 5.155], ["Ir", 6.2, 6.1, 5.288], ["Ir", 4.728, 1.641, 5.526], ["Ir", 7.494, 1.629, 5.675], ["Ir", 6.169, 8.698, 6.206], ["Ir", 1.958, 3.896, 6.257], ["Ir", 3.163, 8.46, 6.334], ["Ir", 4.779, 4.096, 6.498], ["Ir", 7.431, 4.117, 6.605], ["Ir", 8.828, 9.757, 6.722], ["C", 7.122, 7.106, 6.81], ["Ir", 1.798, 1.336, 6.847], ["Ir", 6.684, 11.209, 6.953], ["Ir", 9.039, 7.318, 7.465], ["Ir", 3.118, 5.835, 7.547], ["Ir", 4.484, 10.262, 7.765], ["Ir", 7.683, 0.245, 7.887], ["Ir", 5.433, 1.781, 8.046], ["Ir", 3.149, 3.231, 8.38], ["Ir", 9.067, 4.762, 8.511], ["Ir", 6.771, 6.196, 8.527], ["Ir", 4.554, 7.767, 8.658], ["Ir", 2.245, 9.251, 8.802], ["Ir", 8.161, 10.747, 9.025], ["Ir", 3.166, 0.713, 9.172], ["Ir", 0.892, 2.148, 9.277], ["Ir", 6.818, 3.674, 9.368], ["Ir", 4.563, 5.195, 9.597], ["Ir", 2.247, 6.724, 9.789], ["Ir", 8.13, 8.193, 9.913], ["Ir", 5.898, 9.668, 10.051], ["Ir", 3.624, 11.153, 10.165], ["Ir", 6.803, 1.146, 10.308], ["Ir", 4.568, 2.623, 10.525], ["Ir", 2.271, 4.114, 10.705], ["Ir", 8.172, 5.638, 10.844], ["Ir", 5.905, 7.119, 10.935], ["Ir", 3.631, 8.6, 11.103], ["Ir", 9.518, 10.095, 11.253], ["Ir", 4.538, 0.06, 11.412], ["Ir", 2.26, 1.547, 11.576], ["Ir", 8.144, 3.039, 11.688], ["Ir", 5.902, 4.55, 11.851], ["Ir", 3.634, 6.045, 12.011], ["Ir", 9.512, 7.55, 12.197], ["Ir", 7.245, 9.039, 12.31], ["Ir", 4.986, 10.53, 12.459], ["Ir", 8.158, 0.48, 12.606], ["Ir", 5.912, 1.979, 12.767], ["Ir", 3.638, 3.471, 12.92], ["Ir", 1.358, 4.971, 13.074], ["Ir", 7.252, 6.474, 13.235], ["Ir", 4.993, 7.965, 13.367], ["Ir", 2.729, 9.46, 13.517], ["Ir", 8.619, 10.954, 13.676], ["Ir", 3.625, 0.919, 13.824], ["Ir", 1.351, 2.416, 13.968], ["Ir", 7.262, 3.907, 14.145], ["Ir", 4.997, 5.393, 14.271], ["Ir", 2.72, 6.9, 14.413], ["Ir", 8.615, 8.398, 14.597], ["Ir", 6.351, 9.887, 14.739], ["Ir", 4.083, 11.376, 14.867], ["Ir", 7.26, 1.345, 15.037], ["Ir", 4.996, 2.831, 15.184], ["Ir", 2.726, 4.327, 15.327]], "upper_crystal": {"fills_the_heights_above_A": 15.412, "vectors_A": [[8.1564, 0.0, 0.0], [2.7188, 11.5349, 0.0], [-2.2657, 1.4953, 0.151]], "atoms_A": [["Ir", 2.725, 4.332, 15.336]]}}, "run_times": ["relaxations of the guest in the boundary's holes, on the learned potential PET-MAD (200 atoms): 904 s on 32 vCPUs (AMD EPYC).", "r²SCAN relaxation of the boundary with its guest, in our DFT code (200 atoms): 22 s on one H100.", "r²SCAN relaxation of the clean boundary, in our DFT code (198 atoms): 70 s on 32 vCPUs (AMD EPYC).", "relaxations of the guest in the perfect crystal's holes, on the learned potential PET-MAD (145 atoms): 71 s on 32 vCPUs (AMD EPYC).", "r²SCAN relaxation of the guest in the perfect crystal, in our DFT code, 3 runs (144 to 145 atoms): 13 to 32 s each on one H200.", "r²SCAN single point of the perfect supercell, in our DFT code, 2 runs (144 atoms): 12 to 70 s each on one H200.", "r²SCAN single point of the guest in the perfect crystal, in our DFT code (145 atoms): 108 s on one H200.", "PBEsol relaxation of the bulk, in our DFT code (1 atoms): 6 s on 16 vCPUs (AMD EPYC).", "PBEsol single point of the guest in the perfect crystal, in our DFT code (145 atoms): 63 s on one H200.", "PBEsol single point of the perfect supercell, in our DFT code (144 atoms): 47 s on one H200.", "RPBE relaxation of the bulk, in our DFT code (1 atoms): 9 s on 16 vCPUs (AMD EPYC).", "RPBE single point of the guest in the perfect crystal, in our DFT code (145 atoms): 61 s on one H200.", "RPBE single point of the perfect supercell, in our DFT code (144 atoms): 40 s on one H200.", "r²SCAN single point of the bicrystal with its guests, in our DFT code (200 atoms): 93 s on one H100.", "r²SCAN single points of the grains' perfect crystals, in our DFT code (1 atoms): 15 s on one H200.", "PBEsol single point of the bicrystal with its guests, in our DFT code (200 atoms): 927 s on 32 vCPUs (Intel Xeon).", "PBEsol single points of the grains' perfect crystals, in our DFT code (1 atoms): 12 s on one H100.", "RPBE single point of the bicrystal with its guests, in our DFT code (200 atoms): 1,116 s on 32 vCPUs (Intel Xeon).", "RPBE single points of the grains' perfect crystals, in our DFT code (1 atoms): 11 s on one H100.", "r²SCAN single point of the bicrystal, in our DFT code (198 atoms): 78 s on one H200.", "PBEsol single point of the bicrystal, in our DFT code (198 atoms): 35 s on one H100.", "RPBE single point of the bicrystal, in our DFT code (198 atoms): 37 s on one H100.", "r²SCAN transmission in our DFT code, 2 runs (297 to 298 atoms): 262 to 291 s each on one H100.", "PBEsol transmission in our DFT code, 2 runs (297 to 298 atoms): 224 to 238 s each on one H100.", "LAK transmission in our DFT code, 2 runs (297 to 298 atoms): 265 to 282 s each on one H100.", "transmission in our DFT code, with no result as it ran out of memory, 2 runs: 172 to 210 s each on one H100.", "PBEsol+SOC transmission in our DFT code, in which at least one calculation stopped for want of memory, 2 runs: 3 to 10 s each on 32 vCPUs (Intel Xeon).", "PBEsol+SOC transmission in our DFT code, 2 runs (297 to 298 atoms): 2,487 to 2,559 s each on one H100.", "r²SCAN relaxation of the boundary with its guests taken out again, in our DFT code (198 atoms): 368 s on 32 vCPUs (Intel Xeon)."]}